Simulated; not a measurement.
{"formula": "MoN", "space_group": "P6_3mc", "property": "barrier to an atom's migration", "of": {"atom": "N", "mechanism": "vacancy", "path": "the easiest"}, "method": {"name": "a search for hops in the learned potential PET-MAD, which gave no path to be calculated in r²SCAN", "program": "UPET 0.3.1 and ASE 3.30", "known_error": "Nonmetals' vacancies in metals weren't tested against measurements, but plain r²SCAN missed 15 measured barriers of other vacancies by 0.12 eV on average."}, "notes": ["Within one search, any second potential only recalculates the energies, with no atom moved, and its figures aren't given here."], "structure": {"cell": {"a": 5.737, "c": 5.638}, "sites": [["Mo", "2a", 0, 0, 0], ["Mo", "6c", 0.4858, 0.5142, 0.0066], ["N", "2b", "1/3", "2/3", 0.7313], ["N", "6c", 0.1665, 0.8335, 0.263]], "relaxed_in": "r²SCAN", "starting_structure": "a measured one from the Crystallography Open Database"}, "values": {"barrier_eV": null}, "ground_state": {"method": "r²SCAN", "program": "dft", "energy_above_hull_meV_per_atom": 33, "magnetic_order": "none"}, "notes_on_the_results": {"notes": ["No barrier is given, since the perfect crystal is unstable in the learned potential PET-MAD: relaxed from small random shifts, its atoms end up to 0.2 Å from their sites, and its energy falls by 11 meV per atom, which is too far for the search to follow hops between those sites. That rests on structures that the potential relaxed and DFT didn't."]}, "run_times": {"this_property": ["The learned potential PET-MAD, relaxations and nudged elastic bands for a vacancy's hops, unfinished (47 atoms): 22 s on 16 vCPUs (AMD EPYC)."]}}